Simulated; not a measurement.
{"formula": "VAu2", "space_group": "Immm", "property": "surface energy and work function", "of": {"face": "(0 1 1)", "termination": "half a plane of V, with Au at 1.11 Å beneath it as cut"}, "method": {"name": "r²SCAN on a slab", "program": "dft", "known_error": "In our r²SCAN tests on four faces of Fe and Ni, work functions were 0.25 to 1.0 eV too low, and Fe's mean surface energy matched measurement; other magnets' are untested."}, "notes": ["The slab was started in the crystal's magnetic order, and no other was tried at the face.", "The surface stress is rough: in our test on one face of a metal, it went from 0.8 to 1.9 N/m with the mesh and the thickness.", "The moments are sizes, for each element's outermost atoms, however deep those lie. Each is within a sphere whose radius is about 0.4 of its atom's shortest bond, so a change in that bond at the face changes the value by that alone.", "The cut leaves half of one plane on each side, and a face that ends in a whole plane can have very different values.", "The cut breaks 33.0 V–Au (2.79 to 2.89 Å), 13.2 Au–Au (2.84 to 2.85 Å) and 6.6 V–V (3.27 Å) bonds per nm², for the two new faces together.", "The slab is bare and stoichiometric. A learned potential (PET-OMat) chose its cut and starting positions, from which r²SCAN relaxed it, with its middle held. A reconstruction may have been missed, and no other thickness was tried.", "The values leave out spin–orbit coupling.", "The remaining notes are on the crystal's structure and ground state.", "A measured crystal that otherwise matches it is reported with a distortion to a lower symmetry, which the calculated one lacks.", "r²SCAN can give a metal moments that are too large, or that the real one lacks, and can choose the wrong order.", "r²SCAN's large moments on V made several metals' volumes over 5% too large in our tests."], "caution": "The crystal's structure or ground state is in some doubt; see the notes after the results.", "structure": {"cell": {"a": 3.265, "b": 3.576, "c": 8.574}, "sites": [["V", "2a", 0, 0, 0], ["Au", "4i", 0, 0, 0.3368]], "relaxed_in": "r²SCAN", "starting_structure": "a measured one from the Crystallography Open Database", "slab": {"atoms": 24, "thickness_A": 13.2, "surface_cell": {"a": 4.93, "b": 6.53, "gamma": 109.5}}}, "values": {"surface_energy_J_per_m2": 1.76, "work_function_eV": 3.57, "tensile_surface_stress_averaged_over_directions_N_per_m": 0.3, "outer_atoms_move_out_from_slab_middle_A": {"V": -0.33}, "moment_within_spheres_of_topmost_atoms_μB": {"V": 2.41}, "their_moment_within_spheres_in_the_crystal_μB": {"V": 2.21}}, "ground_state": {"method": "r²SCAN", "program": "dft", "energy_above_hull_meV_per_atom": 0, "magnetic_order": "antiferromagnetic"}, "notes_on_the_results": {"notes": ["Another cut of this face gives 1.75 J/m², as the mean of its two sides.", "The remaining notes are on the crystal's structure and ground state.", "The crystal's relaxation began in space group Cmcm with 6 atoms in the primitive cell, and ended within 0.03 Å of the higher symmetry of space group Immm.", "Learned potentials relaxed some other structures of this formula and put them higher, and DFT didn't calculate them, so one may still be lower."]}, "run_times": {"this_property": ["The learned potential PET-OMat, first guess at the structure, which DFT may not use (12 atoms): 9 s on 4 vCPUs (AMD EPYC).", "The learned potential PET-OMat, screening and relaxations of candidate slabs, 3 runs (at most 96 atoms): from 35 s (1 face) to 2.1 min (12 faces) on 16 vCPUs, summing to 3.9 min.", "r²SCAN relaxation in a fixed cell, 4 runs (spin-polarised, cell with vacuum): from 13 min (24 atoms, 48 k-points, 4 steps) to 33 min (24 atoms, 48 k-points, 6 steps) on 16 vCPUs, summing to 84 min.", "r²SCAN single point, 7 runs (spin-polarised): from 2.2 min (12 atoms, 1,152 k-points) to 20 min (36 atoms, 77 k-points, cell with vacuum) on 16 vCPUs, summing to 63 min.", "Together these used 40 vCPU-hours.", "These runs were for 4 cuts of its faces together."]}}